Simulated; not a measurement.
{"series": "dissociative adsorption, as the cover of the other sites changes (reaction: GeH₃C₄H₉(g) → GeH₂C₄H₉* + H*; crystal: Ge; face: (001)-2×1; at the two atoms of one dimer (bare Ge and bare Ge))", "what_changes": "the cover of the other sites", "about": "These values are gathered from the members' own records, and the series may have further members that aren't given here. A pair of members is compared in the methods that have both. The methods disagree on it if two put it in opposite orders, each by more than any stated margin, and it's otherwise too close to tell if one is within that margin. Signs are counted likewise. A percentage is null where the mean size is within the margin. Agreement between methods doesn't show that they're right.", "quantities": [{"quantity": "the barrier from the lowest earlier minimum on the surface to the saddle, in eV", "methods_and_checks": [{"for": ["H"], "about": "Plane-wave PAW DFT on slabs in the DFT code, with no zero-point terms. A learned potential proposed the structures, r²SCAN+rVV10 converged them, and any other method is a single point on those. This sort of step missed our check against measurements. Against 3 measured activation energies of hydrides' and HCl's sticking on Si(001) and Ge(001), with zero-point terms added and the lowest of our mechanisms for each, r²SCAN+rVV10 was off by 0.33 eV on average (98% of their mean size), and too low in each. On the same structures the error was 0.26 eV (77%) in HSE06-D3(BJ), 0.21 eV (62%) in rev-vdW-DF2, 0.19 eV (57%) in RPBE. An apparent activation energy of sticking is only a rough measure of the saddle's energy from the gas. RPBE has no dispersion term, so can put a state that dispersion binds, as it does a large adsorbed molecule, far too high. The methods' agreement is therefore also counted without it. A value “on a cluster” is a hybrid's on the slab, corrected to the named method on a cluster that is cut from it, and so isn't independent of that hybrid's."}, {"for": ["none"], "about": "Plane-wave PAW DFT on slabs in the DFT code, with no zero-point terms. A learned potential proposed the structures, r²SCAN+rVV10 converged them, and any other method is a single point on those. This sort of step missed our check against measurements. Against 3 measured activation energies of hydrides' and HCl's sticking on Si(001) and Ge(001), with zero-point terms added and the lowest of our mechanisms for each, r²SCAN+rVV10 was off by 0.33 eV on average (98% of their mean size), and too low in each. On the same structures the error was 0.26 eV (77%) in HSE06-D3(BJ), 0.21 eV (62%) in rev-vdW-DF2, 0.19 eV (57%) in RPBE. An apparent activation energy of sticking is only a rough measure of the saddle's energy from the gas. RPBE has no dispersion term, so can put a state that dispersion binds, as it does a large adsorbed molecule, far too high. The methods' agreement is therefore also counted without it."}], "members": [{"member": "H", "r²SCAN+rVV10": 0.48, "HSE06-D3(BJ)": 0.51, "rev-vdW-DF2": 0.55, "RPBE": 0.58, "ωB97M-V on a cluster": 0.65}, {"member": "none", "r²SCAN+rVV10": 0.59, "HSE06-D3(BJ)": 0.65, "rev-vdW-DF2": 0.63, "RPBE": 0.57}], "agreement": {"margin": 0.03, "all methods but RPBE and ωB97M-V on a cluster": {"on_each_member's_sign": {"agree": 2, "disagree": 0}, "on_each_pair's_order": {"agree": 1, "disagree": 0}}, "all methods": {"on_each_member's_sign": {"agree": 2, "disagree": 0}, "on_each_pair's_order": {"agree": 0, "disagree": 0, "too_close_to_tell": 1}}, "HSE06-D3(BJ) against r²SCAN+rVV10": {"on_each_member's_sign": {"agree": 2, "disagree": 0}, "on_each_pair's_order": {"agree": 1, "disagree": 0}, "mean_difference": 0.045, "mean_absolute_difference_as_percent_of_the_mean_size": 8.4, "mean_absolute_difference_in_changes_between_members_as_percent_of_their_mean_size": 27.3}, "rev-vdW-DF2 against r²SCAN+rVV10": {"on_each_member's_sign": {"agree": 2, "disagree": 0}, "on_each_pair's_order": {"agree": 1, "disagree": 0}, "mean_difference": 0.055, "mean_absolute_difference_as_percent_of_the_mean_size": 10.3, "mean_absolute_difference_in_changes_between_members_as_percent_of_their_mean_size": 27.3}, "RPBE against r²SCAN+rVV10": {"on_each_member's_sign": {"agree": 2, "disagree": 0}, "on_each_pair's_order": {"agree": 0, "disagree": 0, "too_close_to_tell": 1}, "mean_difference": 0.04, "mean_absolute_difference_as_percent_of_the_mean_size": 11.2, "mean_absolute_difference_in_changes_between_members_as_percent_of_their_mean_size": 109.1}}}, {"quantity": "the largest rise on the whole way from the reactants to the products, any desorption included, in eV", "methods_and_checks": [{"for": ["H"], "about": "Plane-wave PAW DFT on slabs in the DFT code, with no zero-point terms. A learned potential proposed the structures, r²SCAN+rVV10 converged them, and any other method is a single point on those. This sort of step missed our check against measurements. Against 3 measured activation energies of hydrides' and HCl's sticking on Si(001) and Ge(001), with zero-point terms added and the lowest of our mechanisms for each, r²SCAN+rVV10 was off by 0.33 eV on average (98% of their mean size), and too low in each. On the same structures the error was 0.26 eV (77%) in HSE06-D3(BJ), 0.21 eV (62%) in rev-vdW-DF2, 0.19 eV (57%) in RPBE. An apparent activation energy of sticking is only a rough measure of the saddle's energy from the gas. RPBE has no dispersion term, so can put a state that dispersion binds, as it does a large adsorbed molecule, far too high. The methods' agreement is therefore also counted without it. A value “on a cluster” is a hybrid's on the slab, corrected to the named method on a cluster that is cut from it, and so isn't independent of that hybrid's."}, {"for": ["none"], "about": "Plane-wave PAW DFT on slabs in the DFT code, with no zero-point terms. A learned potential proposed the structures, r²SCAN+rVV10 converged them, and any other method is a single point on those. This sort of step missed our check against measurements. Against 3 measured activation energies of hydrides' and HCl's sticking on Si(001) and Ge(001), with zero-point terms added and the lowest of our mechanisms for each, r²SCAN+rVV10 was off by 0.33 eV on average (98% of their mean size), and too low in each. On the same structures the error was 0.26 eV (77%) in HSE06-D3(BJ), 0.21 eV (62%) in rev-vdW-DF2, 0.19 eV (57%) in RPBE. An apparent activation energy of sticking is only a rough measure of the saddle's energy from the gas. RPBE has no dispersion term, so can put a state that dispersion binds, as it does a large adsorbed molecule, far too high. The methods' agreement is therefore also counted without it."}], "members": [{"member": "H", "r²SCAN+rVV10": 0.48, "HSE06-D3(BJ)": 0.51, "rev-vdW-DF2": 0.55, "RPBE": 0.65, "ωB97M-V on a cluster": 0.65}, {"member": "none", "r²SCAN+rVV10": 0.59, "HSE06-D3(BJ)": 0.65, "rev-vdW-DF2": 0.63, "RPBE": 0.76}], "agreement": {"margin": 0.03, "all methods but RPBE and ωB97M-V on a cluster": {"on_each_member's_sign": {"agree": 2, "disagree": 0}, "on_each_pair's_order": {"agree": 1, "disagree": 0}}, "all methods": {"on_each_member's_sign": {"agree": 2, "disagree": 0}, "on_each_pair's_order": {"agree": 1, "disagree": 0}}, "HSE06-D3(BJ) against r²SCAN+rVV10": {"on_each_member's_sign": {"agree": 2, "disagree": 0}, "on_each_pair's_order": {"agree": 1, "disagree": 0}, "mean_difference": 0.045, "mean_absolute_difference_as_percent_of_the_mean_size": 8.4, "mean_absolute_difference_in_changes_between_members_as_percent_of_their_mean_size": 27.3}, "rev-vdW-DF2 against r²SCAN+rVV10": {"on_each_member's_sign": {"agree": 2, "disagree": 0}, "on_each_pair's_order": {"agree": 1, "disagree": 0}, "mean_difference": 0.055, "mean_absolute_difference_as_percent_of_the_mean_size": 10.3, "mean_absolute_difference_in_changes_between_members_as_percent_of_their_mean_size": 27.3}, "RPBE against r²SCAN+rVV10": {"on_each_member's_sign": {"agree": 2, "disagree": 0}, "on_each_pair's_order": {"agree": 1, "disagree": 0}, "mean_difference": 0.17, "mean_absolute_difference_as_percent_of_the_mean_size": 31.8, "mean_absolute_difference_in_changes_between_members_as_percent_of_their_mean_size": 0.0}}}, {"quantity": "the saddle's energy from the gas, in eV", "methods_and_checks": [{"for": ["H"], "about": "Plane-wave PAW DFT on slabs in the DFT code, with no zero-point terms. A learned potential proposed the structures, r²SCAN+rVV10 converged them, and any other method is a single point on those. This sort of step missed our check against measurements. Against 3 measured activation energies of hydrides' and HCl's sticking on Si(001) and Ge(001), with zero-point terms added and the lowest of our mechanisms for each, r²SCAN+rVV10 was off by 0.33 eV on average (98% of their mean size), and too low in each. On the same structures the error was 0.26 eV (77%) in HSE06-D3(BJ), 0.21 eV (62%) in rev-vdW-DF2, 0.19 eV (57%) in RPBE. An apparent activation energy of sticking is only a rough measure of the saddle's energy from the gas. RPBE has no dispersion term, so can put a state that dispersion binds, as it does a large adsorbed molecule, far too high. The methods' agreement is therefore also counted without it. A value “on a cluster” is a hybrid's on the slab, corrected to the named method on a cluster that is cut from it, and so isn't independent of that hybrid's."}, {"for": ["none"], "about": "Plane-wave PAW DFT on slabs in the DFT code, with no zero-point terms. A learned potential proposed the structures, r²SCAN+rVV10 converged them, and any other method is a single point on those. This sort of step missed our check against measurements. Against 3 measured activation energies of hydrides' and HCl's sticking on Si(001) and Ge(001), with zero-point terms added and the lowest of our mechanisms for each, r²SCAN+rVV10 was off by 0.33 eV on average (98% of their mean size), and too low in each. On the same structures the error was 0.26 eV (77%) in HSE06-D3(BJ), 0.21 eV (62%) in rev-vdW-DF2, 0.19 eV (57%) in RPBE. An apparent activation energy of sticking is only a rough measure of the saddle's energy from the gas. RPBE has no dispersion term, so can put a state that dispersion binds, as it does a large adsorbed molecule, far too high. The methods' agreement is therefore also counted without it."}], "members": [{"member": "H", "r²SCAN+rVV10": -0.12, "HSE06-D3(BJ)": -0.23, "rev-vdW-DF2": 0.0, "RPBE": 0.65, "ωB97M-V on a cluster": -0.01}, {"member": "none", "r²SCAN+rVV10": -0.16, "HSE06-D3(BJ)": -0.24, "rev-vdW-DF2": 0.01, "RPBE": 0.76}], "agreement": {"margin": 0.03, "all methods but RPBE and ωB97M-V on a cluster": {"on_each_member's_sign": {"agree": 0, "disagree": 0, "too_close_to_tell": 2}, "on_each_pair's_order": {"agree": 0, "disagree": 0, "too_close_to_tell": 1}}, "all methods": {"on_each_member's_sign": {"agree": 0, "disagree": 2}, "on_each_pair's_order": {"agree": 0, "disagree": 1}}, "HSE06-D3(BJ) against r²SCAN+rVV10": {"on_each_member's_sign": {"agree": 2, "disagree": 0}, "on_each_pair's_order": {"agree": 0, "disagree": 0, "too_close_to_tell": 1}, "mean_difference": -0.095, "mean_absolute_difference_as_percent_of_the_mean_size": 67.9, "mean_absolute_difference_in_changes_between_members_as_percent_of_their_mean_size": 75.0}, "rev-vdW-DF2 against r²SCAN+rVV10": {"on_each_member's_sign": {"agree": 0, "disagree": 0, "too_close_to_tell": 2}, "on_each_pair's_order": {"agree": 0, "disagree": 0, "too_close_to_tell": 1}, "mean_difference": 0.145, "mean_absolute_difference_as_percent_of_the_mean_size": 103.6, "mean_absolute_difference_in_changes_between_members_as_percent_of_their_mean_size": 125.0}, "RPBE against r²SCAN+rVV10": {"on_each_member's_sign": {"agree": 0, "disagree": 2}, "on_each_pair's_order": {"agree": 0, "disagree": 1}, "mean_difference": 0.845, "mean_absolute_difference_as_percent_of_the_mean_size": 603.6, "mean_absolute_difference_in_changes_between_members_as_percent_of_their_mean_size": 375.0}}}, {"quantity": "the adsorption energy, in eV", "methods_and_checks": [{"for": ["H"], "about": "Plane-wave PAW DFT on slabs in the DFT code, with no zero-point terms. A learned potential proposed the structures, r²SCAN+rVV10 converged them, and any other method is a single point on those. This sort of step missed our check against measurements. Against 3 measured activation energies of hydrides' and HCl's sticking on Si(001) and Ge(001), with zero-point terms added and the lowest of our mechanisms for each, r²SCAN+rVV10 was off by 0.33 eV on average (98% of their mean size), and too low in each. On the same structures the error was 0.26 eV (77%) in HSE06-D3(BJ), 0.21 eV (62%) in rev-vdW-DF2, 0.19 eV (57%) in RPBE. An apparent activation energy of sticking is only a rough measure of the saddle's energy from the gas. RPBE has no dispersion term, so can put a state that dispersion binds, as it does a large adsorbed molecule, far too high. The methods' agreement is therefore also counted without it. A value “on a cluster” is a hybrid's on the slab, corrected to the named method on a cluster that is cut from it, and so isn't independent of that hybrid's."}, {"for": ["none"], "about": "Plane-wave PAW DFT on slabs in the DFT code, with no zero-point terms. A learned potential proposed the structures, r²SCAN+rVV10 converged them, and any other method is a single point on those. This sort of step missed our check against measurements. Against 3 measured activation energies of hydrides' and HCl's sticking on Si(001) and Ge(001), with zero-point terms added and the lowest of our mechanisms for each, r²SCAN+rVV10 was off by 0.33 eV on average (98% of their mean size), and too low in each. On the same structures the error was 0.26 eV (77%) in HSE06-D3(BJ), 0.21 eV (62%) in rev-vdW-DF2, 0.19 eV (57%) in RPBE. An apparent activation energy of sticking is only a rough measure of the saddle's energy from the gas. RPBE has no dispersion term, so can put a state that dispersion binds, as it does a large adsorbed molecule, far too high. The methods' agreement is therefore also counted without it."}], "members": [{"member": "H", "r²SCAN+rVV10": -0.61, "HSE06-D3(BJ)": -0.73, "rev-vdW-DF2": -0.55, "RPBE": 0.07, "ωB97M-V on a cluster": -0.67}, {"member": "none", "r²SCAN+rVV10": -0.75, "HSE06-D3(BJ)": -0.89, "rev-vdW-DF2": -0.63, "RPBE": 0.19}], "agreement": {"margin": 0.03, "all methods but RPBE and ωB97M-V on a cluster": {"on_each_member's_sign": {"agree": 2, "disagree": 0}, "on_each_pair's_order": {"agree": 1, "disagree": 0}}, "all methods": {"on_each_member's_sign": {"agree": 0, "disagree": 2}, "on_each_pair's_order": {"agree": 0, "disagree": 1}}, "HSE06-D3(BJ) against r²SCAN+rVV10": {"on_each_member's_sign": {"agree": 2, "disagree": 0}, "on_each_pair's_order": {"agree": 1, "disagree": 0}, "mean_difference": -0.13, "mean_absolute_difference_as_percent_of_the_mean_size": 19.1, "mean_absolute_difference_in_changes_between_members_as_percent_of_their_mean_size": 14.3}, "rev-vdW-DF2 against r²SCAN+rVV10": {"on_each_member's_sign": {"agree": 2, "disagree": 0}, "on_each_pair's_order": {"agree": 1, "disagree": 0}, "mean_difference": 0.09, "mean_absolute_difference_as_percent_of_the_mean_size": 13.2, "mean_absolute_difference_in_changes_between_members_as_percent_of_their_mean_size": 42.9}, "RPBE against r²SCAN+rVV10": {"on_each_member's_sign": {"agree": 0, "disagree": 2}, "on_each_pair's_order": {"agree": 0, "disagree": 1}, "mean_difference": 0.81, "mean_absolute_difference_as_percent_of_the_mean_size": 119.1, "mean_absolute_difference_in_changes_between_members_as_percent_of_their_mean_size": 185.7}}}, {"quantity": "the reaction energy, in eV", "methods_and_checks": [{"for": ["H"], "about": "Plane-wave PAW DFT on slabs in the DFT code, with no zero-point terms. A learned potential proposed the structures, r²SCAN+rVV10 converged them, and any other method is a single point on those. This sort of step missed our check against measurements. Against 3 measured activation energies of hydrides' and HCl's sticking on Si(001) and Ge(001), with zero-point terms added and the lowest of our mechanisms for each, r²SCAN+rVV10 was off by 0.33 eV on average (98% of their mean size), and too low in each. On the same structures the error was 0.26 eV (77%) in HSE06-D3(BJ), 0.21 eV (62%) in rev-vdW-DF2, 0.19 eV (57%) in RPBE. An apparent activation energy of sticking is only a rough measure of the saddle's energy from the gas. RPBE has no dispersion term, so can put a state that dispersion binds, as it does a large adsorbed molecule, far too high. The methods' agreement is therefore also counted without it. A value “on a cluster” is a hybrid's on the slab, corrected to the named method on a cluster that is cut from it, and so isn't independent of that hybrid's."}, {"for": ["none"], "about": "Plane-wave PAW DFT on slabs in the DFT code, with no zero-point terms. A learned potential proposed the structures, r²SCAN+rVV10 converged them, and any other method is a single point on those. This sort of step missed our check against measurements. Against 3 measured activation energies of hydrides' and HCl's sticking on Si(001) and Ge(001), with zero-point terms added and the lowest of our mechanisms for each, r²SCAN+rVV10 was off by 0.33 eV on average (98% of their mean size), and too low in each. On the same structures the error was 0.26 eV (77%) in HSE06-D3(BJ), 0.21 eV (62%) in rev-vdW-DF2, 0.19 eV (57%) in RPBE. An apparent activation energy of sticking is only a rough measure of the saddle's energy from the gas. RPBE has no dispersion term, so can put a state that dispersion binds, as it does a large adsorbed molecule, far too high. The methods' agreement is therefore also counted without it."}], "members": [{"member": "H", "r²SCAN+rVV10": -2.06, "HSE06-D3(BJ)": -2.21, "rev-vdW-DF2": -1.67, "RPBE": -0.96}, {"member": "none", "r²SCAN+rVV10": -1.97, "HSE06-D3(BJ)": -2.11, "rev-vdW-DF2": -1.58, "RPBE": -0.76}], "agreement": {"margin": 0.03, "all methods but RPBE": {"on_each_member's_sign": {"agree": 2, "disagree": 0}, "on_each_pair's_order": {"agree": 1, "disagree": 0}}, "all methods": {"on_each_member's_sign": {"agree": 2, "disagree": 0}, "on_each_pair's_order": {"agree": 1, "disagree": 0}}, "HSE06-D3(BJ) against r²SCAN+rVV10": {"on_each_member's_sign": {"agree": 2, "disagree": 0}, "on_each_pair's_order": {"agree": 1, "disagree": 0}, "mean_difference": -0.145, "mean_absolute_difference_as_percent_of_the_mean_size": 7.2, "mean_absolute_difference_in_changes_between_members_as_percent_of_their_mean_size": 11.1}, "rev-vdW-DF2 against r²SCAN+rVV10": {"on_each_member's_sign": {"agree": 2, "disagree": 0}, "on_each_pair's_order": {"agree": 1, "disagree": 0}, "mean_difference": 0.39, "mean_absolute_difference_as_percent_of_the_mean_size": 19.4, "mean_absolute_difference_in_changes_between_members_as_percent_of_their_mean_size": 0.0}, "RPBE against r²SCAN+rVV10": {"on_each_member's_sign": {"agree": 2, "disagree": 0}, "on_each_pair's_order": {"agree": 1, "disagree": 0}, "mean_difference": 1.16, "mean_absolute_difference_as_percent_of_the_mean_size": 57.3, "mean_absolute_difference_in_changes_between_members_as_percent_of_their_mean_size": 122.2}}}]}